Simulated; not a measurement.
{"formula": "La2O2Te", "space_group": "I4/mmm", "property": "relaxed structure and ground state", "method": {"name": "PBE0", "program": "dft", "in_general": "The crystal is relaxed with density functional theory in a plane-wave PAW code, using PBE0, a hybrid functional with a quarter of exact exchange, with spin. DFT starts from a learned potential's guess (PET-MAD or PET-OMat) where that lies near the starting structure, and from the starting structure too where the guess goes far. A few collinear magnetic orders are tried wherever a moment survives, and the relaxation keeps the starting symmetry unless such an order lowers it. All this is at 0 K, for perfectly ordered crystals, without zero-point energy, spin–orbit coupling, a Hubbard U or long-range dispersion forces. Here r²SCAN relaxes each crystal first and searches its magnetic orders. PBE0 then relaxes it again on a coarser k-mesh, and its energy is corrected to the usual mesh by the change that r²SCAN shows between the two. In HSE06, where we tested it, that leaves an error of about 2 meV per atom in an insulator, and up to 20 in a metal. Where both functionals give a crystal no moments and a gap of over 0.15 eV, and r²SCAN shows that the coarser mesh displaces its structure, that is corrected in the same way.", "caveats": ["Here k is in the reciprocal axes of the conventional cell. PBE0 is meant for wide gaps. In our tests, those that it put under 5 eV were 0.5 eV too wide on average, though ZnO's and AgCl's were a little too narrow.", "Spin–orbit coupling, which is left out, may narrow this gap. In our tests on 257 tellurides, pooled over methods from PBE and r²SCAN to hybrids and G₀W₀, it took 0.2 eV off the gap in the median, and up to 0.6."]}, "values": {"volume_Å3_per_atom": 22.3, "density_g_per_cm3": 6.51, "formation_energy_eV_per_atom": -3.224, "band_gap_eV": 3.44, "least_direct_gap_eV": 3.73, "magnetic_order": "none"}, "structure": {"cell": {"a": 4.119, "c": 13.143}, "sites": [["La", "4e", 0, 0, 0.3404], ["O", "4d", 0, 0.5, 0.25], ["Te", "2a", 0, 0, 0]], "relaxed_in": "PBE0", "starting_structure": "a measured one from the Crystallography Open Database", "before_relaxation": {"space_group": "I4/mmm", "cell": {"a": 4.123, "c": 13.096}, "sites": [["La", "4e", 0, 0, 0.3417], ["O", "4d", 0, 0.5, 0.25], ["Te", "2a", 0, 0, 0]]}}, "measured": ["Measured at an unlisted temperature: a = 4.123 Å and c = 13.096 Å (Weber and Schleid, Zeitschrift für anorganische und allgemeine Chemie 625, 1833, 1999; COD 1522145). The relaxed volume is 0.2% larger. In the measured cell, the relaxed fractional coordinates put every atom within 0.02 Å of its measured place."], "notes_on_the_results": {"notes": ["Relaxed La₂O₂Te: space group I4/mmm, 5 atoms in the primitive cell, 22.30 Å³ per atom, 6.51 g/cm³", "Neighbours: La has 4 O at 2.38 Å and 4 Te at 3.59 Å [LaO₄Te₄ square antiprism]. O has 4 La at 2.38 Å. Te has 8 La at 3.59 Å. The shortest La–La distance is 3.76 Å.", "Formation energy: −3.224 eV per atom, from double hcp La (space group P6_3/mmc), O₂ molecules and trigonal Te (space group P3_121).", "Magnetism: no moments.", "r²SCAN had relaxed the crystal to 22.46 Å³ per atom.", "Band gap (PBE0): 3.44 eV, indirect, from a point near k = (0.3, 0, 0) to a point near k = (0.4, 0.4, 1). The least direct gap is 3.73 eV, at the zone-boundary point k = (0, 0, 1). Spin–orbit coupling, which is left out, may narrow this gap. In our tests on 257 tellurides, pooled over methods from PBE and r²SCAN to hybrids and G₀W₀, it took 0.2 eV off the gap in the median, and up to 0.6. On this structure r²SCAN's gap is 2.46 eV, from a point near k = (0.3, 0, 0) to the zone-boundary point k = (0, 0, 1), and its least direct gap is 2.58 eV. Here k is in the reciprocal axes of the conventional cell. PBE0 is meant for wide gaps. In our tests, those that it put under 5 eV were 0.5 eV too wide on average, though ZnO's and AgCl's were a little too narrow."]}, "run_times": {"this_calculation": ["r²SCAN single point, 4 runs (5 atoms): from 5 s to 19 s (both of those: 400 k-points) on 4 vCPUs, summing to 43 s.", "r²SCAN relaxation (5 atoms, 100 k-points, 6 steps): 6 s on 4 vCPUs (AMD EPYC).", "PBE0 relaxation (5 atoms, 75 k-points, 5 steps): 45 s on 16 vCPUs (Intel Xeon).", "r²SCAN single point with band energies, 3 runs (5 atoms, 100 k-points): from 4 s (bands at 10 k-points) to 8 s (bands at 61 k-points) on 4 vCPUs (AMD EPYC), summing to 18 s.", "PBE0 single point with band energies (5 atoms, 147 k-points, bands at 4 k-points): 19 s on 16 vCPUs (Intel Xeon).", "Together these used 22 vCPU-minutes."]}}